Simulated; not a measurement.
{"step": "CH3CH2CH2C* → CH3CH2CHC* + H*", "face": "CoSi(100)", "about": "Part of a network of reactions for the thermal atomic layer deposition of CoSi on itself. The slab was cut from the crystal at rev-vdW-DF2's lattice (a = 4.419 Å), and is 7.5 Å thick, with its lowest 50% of atoms held and Co and Si outermost. In rev-vdW-DF2 it had the lowest surface energy, by only 1 to 3%, of 29 endings of 6 low-index faces that aren't polar, each in its smallest cell, at chemical potentials midway between those of the film's equilibria with its two neighbouring solids. In rev-vdW-DF2's tests of this slab with Cl, CO and an adatom, a finer k-mesh than the energies' moved an energy of adsorption by up to 0.008 eV (0.5%), a wider cell (where the site was the same) by 0.005 eV (0.3%), and more held layers by 0.01 eV (0.7%), where the percentages are of those energies' mean size. The clean slab has no moment in rev-vdW-DF2, but r²SCAN+rVV10 has a magnetic state that is 20 meV an atom lower, which isn't used.", "method": "Plane-wave PAW DFT in our DFT code. rev-vdW-DF2 made the structures and vibrations, from starts that learned potentials proposed, and r²SCAN+rVV10, optB88-vdW and RPBE are single points on those structures. optB88-vdW is close kin to rev-vdW-DF2, so their agreement shows little, and RPBE has no dispersion, so it binds large fragments too weakly. A star marks what is adsorbed. Each fragment is alone in its cell on a clean face, where a film that grows is crowded and rough. Energies are electronic, with no zero-point energy unless they say so. The slab is Co48Si48, with its lowest 48 atoms held, in a cell of 1.17 nm² by 25 Å, with a dipole correction. Its k-mesh is 2×2 shifted for structures and 3×3 for energies, which are extrapolated from a Gaussian smearing of 0.2 eV. Each energy had a search for lower electronic states. rev-vdW-DF2's also tested for a magnet, and the other methods have spin only where it found one. Wavenumbers are with the slab held still, so by the reduced mass the stretch of a bond to one of its atoms is too low, by up to about half where that atom is much the lighter. Reactants and products are each at their lowest found, and apart, from runs that aren't among those timed here. Atoms count as bonded within 1.22 times the sum of their covalent radii plus 0.1 Å, and hollows of different stacking aren't told apart.", "search": "The learned potential PET-MAD began 18 scans and 40 guesses with the bonds half made, and refined the lowest, which it also tried at 24 other places. Another learned potential climbed from 32 copies of the lowest tops. DFT tried 4 of the lowest paths, and a lower one may exist. Moves between sites and conformers are taken to be faster than the step. One calculator jumped between all these structures, which is the likely cause of any warning on its trajectory's energy.", "known_errors": ["Against 15 barriers of small molecules on Ru, Rh, Ir and NiAl, derived from measurements (three are those of functionals that match molecular beams, one of them RPBE), the mean absolute error was 0.41 eV (46% of the mean size) in rev-vdW-DF2, 0.50 (55%) in r²SCAN+rVV10, 0.35 (39%) in optB88-vdW and 0.16 (18%) in RPBE. On average rev-vdW-DF2 put the 7 from the gas 0.56 eV (77%) too low, the 5 splittings on the surface 0.29 eV (31%) too low and the 3 recombinations 0.28 eV (22%) too high. In rev-vdW-DF2, 29 differences between them of over 0.2 eV (0.87 on average) were 58% off, and 86% had the right sign. So rev-vdW-DF2 missed our pass mark (0.2 eV and 25%, with differences under 50% off and 85% right in sign). RPBE met it. Trends between faces are barely tested. No measured case had a halogen, a precursor or a large ligand, or was on Mo or a silicide.", "A random 162 steps were searched again on PET-MAD alone, about three times as hard and from another seed. In rev-vdW-DF2 its top was over 0.1 eV lower (about 14% of a typical barrier) in 24, and that much higher in 11. Only 10 of the lower ones were converged saddles that lead to the products, and those were at most 0.5 eV lower.", "As a test of the program alone, VASP made r²SCAN+rVV10 single points on the same structures for 1099 steps of smaller fragments without spin. Its barriers differed from our DFT code's by a mean 0.004 eV (0.6% of their mean size), and by at most 0.03."], "outcome": "The top is a saddle that was converged on DFT's forces, with a negative curvature along its mode. DFT relaxations from its two sides gave the structures before and after it. Those could stop at 0.05 eV/Å, so either may be a shelf and no true minimum.", "top_above_the_reactants_eV": {"rev-vdW-DF2": 0.73, "r²SCAN+rVV10": 0.75, "optB88-vdW": 0.81, "RPBE": 0.59, "range": "0.22 eV, 31% of their mean size (0.08 eV without RPBE)"}, "reaction_energy_eV": {"rev-vdW-DF2": 0.38, "r²SCAN+rVV10": 0.5, "optB88-vdW": 0.41, "RPBE": 0.26, "range": "0.24 eV, 62% of their mean size (0.12 eV without RPBE)", "signs": "agree"}, "rates": {"about": "By transition-state theory, at kT/h over the highest in free energy of the top and the two sides, with no tunnelling, diffusion or count of equivalent paths. Where two fragments meet, a constant is per site, and is to be multiplied by both coverages. The adsorbate's atoms vibrate harmonically on a rigid slab, with imaginary modes and those under 50 cm⁻¹ raised to that, which understates the entropy of what is loosely bound.", "°C": [200, 300, 400], "forward": {"rev-vdW-DF2_zero_point_change_to_the_top_eV": -0.14, "rev-vdW-DF2_prefactor_over_the_top_at_300_°C_per_s": "2.8e+13", "log10_rate_constant_per_s": {"rev-vdW-DF2": [7.1, 8.2, 9.1], "r²SCAN+rVV10": [6.8, 8.1, 8.9], "optB88-vdW": [6.2, 7.5, 8.5], "RPBE": [8.5, 9.5, 10.1], "range": [2.3, 2.0, 1.6], "range_without_RPBE": [0.9, 0.7, 0.6]}}, "backward": {"rev-vdW-DF2_zero_point_change_to_the_top_eV": -0.01, "rev-vdW-DF2_prefactor_over_the_top_at_300_°C_per_s": "9.6e+12", "log10_rate_constant_per_s": {"rev-vdW-DF2": [9.3, 10.0, 10.4], "r²SCAN+rVV10": [10.3, 10.8, 11.2], "optB88-vdW": [8.7, 9.5, 10.0], "RPBE": [9.4, 10.1, 10.6], "range": [1.6, 1.3, 1.2], "range_without_RPBE": [1.6, 1.3, 1.2]}}}, "in_rev-vdW-DF2": {"apart": {"CH3CH2CH2C*": "C to 2 Co and 2 Si", "CH3CH2CHC*": "C to 2 Co and 1 Si; C to 1 Co", "H*": "H to 1 Co and 1 Si"}, "along_the_path": {"before": {"eV_against_the_top_on_the_structures_mesh": -0.26, "parting_C2–H4_Å": 1.19, "bonded": "C to 2 Co and 1 Si; C to 1 Co; H to 1 Co"}, "top": {"eV_against_the_top_on_the_structures_mesh": 0.0, "parting_C2–H4_Å": 1.83, "bonded": "C to 2 Co and 1 Si; C to 1 Co; H to 1 Co"}, "after": {"eV_against_the_top_on_the_structures_mesh": -0.03, "parting_C2–H4_Å": 2.26, "bonded": "C to 2 Co and 1 Si; C to 1 Co; H to 1 Co and 1 Si"}}, "at_the_top": {"bonds_to_the_slab_Å": {"C1–Si(s)": [1.8], "C1–Co(s)": [1.96, 1.97], "C2–Co(s)": [2.15], "H4–Co(s)": [1.49]}, "own_bonds_Å": {"C1–C2": 1.4, "C2–C5": 1.51, "C5–C8": 1.53}, "bader_charge_e": -1.09, "bader_charges_e": {"C1": -1.08, "C2": -0.04, "C5": 0.07, "C8": 0.03}, "work_function_eV": {"clean": 4.79, "with_it": 4.35}, "d_band_centre_of_the_bonded_atoms_when_clean_eV": -1.2, "largest_move_of_a_slab_atom_Å": 0.3, "wavenumbers_cm-1": "431i 35 74 108 207 235 264 369 445 501 532 591 765 874 946 1017 1053 1096 1228 1248 1297 1362 1401 1416 1444 1446 1958 2907 2933 2947 2962 2996 3016", "structure_Å": "C1 0.00 0.00 0.89; C2 -0.44 0.79 1.96; H3 0.16 1.68 2.22; H4 -1.76 1.86 1.29; C5 -1.23 0.22 3.12; H6 -0.50 -0.20 3.83; H7 -1.84 -0.63 2.76; C8 -2.11 1.24 3.84; H9 -2.59 0.79 4.72; H10 -1.52 2.10 4.17; H11 -2.91 1.61 3.17; Co(s) 1.06 0.35 -0.73; Si(s) -0.44 -1.49 -0.02; Co(s) -1.41 1.09 0.06"}}, "run_times": ["a search for a fragment's poses with the learned potential PET-MAD (107 atoms): 1,024 s on 16 vCPUs (AMD EPYC).", "a search for a step's saddles with the learned potential PET-MAD (107 atoms): 1,536 s on 16 vCPUs (Intel Xeon).", "rev-vdW-DF2 search for a saddle and its ends in our DFT code, with the learned potential PET-MAD choosing the steps, 2 runs (107 atoms): 581 to 876 s each on 16 vCPUs (AMD EPYC).", "rev-vdW-DF2 relaxation of a slab in our DFT code (96 atoms): 26 s on 16 vCPUs (AMD EPYC).", "rev-vdW-DF2 single point on a slab in our DFT code, with a search for lower electronic states, 3 runs (96 to 107 atoms): 18 to 778 s each on 16 vCPUs (AMD EPYC).", "r²SCAN+rVV10 single point on a slab in our DFT code, with a search for lower electronic states, 2 runs (96 to 107 atoms): 173 to 286 s each on 16 vCPUs (AMD EPYC).", "optB88-vdW single point on a slab in our DFT code, with a search for lower electronic states, 2 runs (96 to 107 atoms): 42 to 88 s each on 16 vCPUs (AMD EPYC).", "RPBE single point on a slab in our DFT code, with a search for lower electronic states, 2 runs (96 to 107 atoms): 36 to 65 s each on 16 vCPUs (AMD EPYC).", "searches for saddles and their ends with a learned potential, and not DFT (107 atoms): 22 s on one shared H100.", "rev-vdW-DF2 force constants of an adsorbate by finite differences in our DFT code, 2 runs (107 atoms): 767 to 809 s each on 16 vCPUs (AMD EPYC)."]}